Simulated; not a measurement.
{"formula": "Sr2Ca6Pt", "space_group": "Fm-3m", "property": "electric field gradients and quadrupole couplings", "method": {"name": "r²SCAN", "program": "dft", "known_error": "These runs use the DFT code's usual PAW data, as the ground state did."}, "notes": ["The gradients are for atoms at rest. Vzz is the tensor's principal value of largest size. A coupling is the size of eQVzz/h, for the isotope's tabulated quadrupole moment Q (Stone, IAEA, INDC(NDS)-0833, 2021).", "Spin–orbit coupling is left out, which can move the gradients at and beside Pt. In our tests it moved some heavy elements' by next to nothing, and Bi's in Bi₂Se₃ by over half.", "The gradients are those of the magnetic state, whose order, uneven filling of the orbitals or slight distortion can give a site a gradient or an asymmetry that the structure's symmetry forbids. Where it makes a site's atoms differ, the largest is given. An NQR line leaves out the hyperfine field of that order, which would split it."], "caution": "The crystal's structure or ground state is in some doubt; see the notes after the results.", "structure": {"cell": {"a": 11.456}, "sites": [["Sr", "8c", 0.25, 0.25, 0.25], ["Ca", "24e", 0.2465, 0, 0], ["Pt", "4a", 0, 0, 0]], "relaxed_in": "r²SCAN", "starting_structure": "a calculated one from the Alexandria database"}, "values": {"sites": {"Sr": {"Vzz_1e21_V_per_m2": 0.0}, "Ca": {"Vzz_1e21_V_per_m2": -2.22, "asymmetry": 0.0, "Vzz_axis": "along ⟨100⟩ (towards a neighbouring Pt)", "isotope": "43Ca", "quadrupole_coupling_size_MHz": 2.19, "highest_NQR_line_MHz": 0.47}, "Pt": {"Vzz_1e21_V_per_m2": 0.0}}}, "ground_state": {"method": "r²SCAN", "program": "dft", "energy_above_hull_meV_per_atom": null, "magnetic_order": "ferromagnetic"}, "notes_on_the_results": {"notes": ["Among the atoms of Ca, Vzz lies along 3 different directions.", "The remaining notes are on the crystal's structure and ground state.", "DFT often gives a metal weak moments that the real one lacks, so this one's may not be real.", "We don't give the energy above the hull, which is in doubt."]}, "run_times": {"this_property": ["r²SCAN single point with electric field gradients (9 atoms, 10×10×10 k-mesh, spin-polarised): 3.2 min on 4 vCPUs (Intel Xeon).", "r²SCAN single point with electric field gradients on a coarser k-mesh as a check (9 atoms, 8×8×8 k-mesh, spin-polarised): 2.4 min on 4 vCPUs (Intel Xeon).", "Together these used 22 vCPU-minutes."]}}